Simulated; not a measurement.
{"formula": "KTlAgI3", "space_group": "P2_1/m", "property": "electric field gradients and quadrupole couplings", "method": {"name": "r²SCAN+rVV10", "program": "dft", "known_error": "In our tests on 74 crystals, 83 quadrupole couplings of various elements lay typically 10% from the measured ones, and within 25% four times in five, though small ones can be far off."}, "notes": ["The gradients are for atoms at rest. Vzz is the tensor's principal value of largest size. A coupling is the size of eQVzz/h, for the isotope's tabulated quadrupole moment Q (Stone, IAEA, INDC(NDS)-0833, 2021). A site's number counts its element's sites in the structure's order.", "Spin–orbit coupling is left out, which can move the gradients at and beside Tl and I. In our tests it moved some heavy elements' by next to nothing, and Bi's in Bi₂Se₃ by over half.", "We haven't compared a gradient at Tl with measurement, so the known error doesn't cover it.", "The remaining notes are on the crystal's structure and ground state.", "r²SCAN+rVV10 puts Cu's and Ag's filled d levels too high, so such a compound's gap is typically 1 to 2 eV too narrow, and can close.", "With spin–orbit coupling a gap in r²SCAN+rVV10 is usually too narrow, so it needn't be nearer the real one than the gap without."], "caution": "Some of these results are doubtful; see the notes after them.", "values": {"sites": {"K": {"Vzz_1e21_V_per_m2": -0.47, "asymmetry": 0.71, "isotope": "39K", "quadrupole_coupling_size_MHz": 0.683, "highest_NQR_line_MHz": 0.369}, "Tl": {"Vzz_1e21_V_per_m2": 8.06, "asymmetry": 0.26}, "Ag": {"Vzz_1e21_V_per_m2": 0.87, "asymmetry": 0.92}, "I1": {"Vzz_1e21_V_per_m2": -8.94, "asymmetry": 0.63, "Vzz_axis": "towards a neighbouring K", "isotope": "127I", "quadrupole_coupling_size_MHz": 149, "highest_NQR_line_MHz": 41.9}, "I2": {"Vzz_1e21_V_per_m2": -23.5, "asymmetry": 0.39, "Vzz_axis": "at 73° to its shortest bond (to Ag)", "isotope": "127I", "quadrupole_coupling_size_MHz": 391, "highest_NQR_line_MHz": 114}, "I3": {"Vzz_1e21_V_per_m2": 21.5, "asymmetry": 0.31, "Vzz_axis": "towards a neighbouring Ag", "isotope": "127I", "quadrupole_coupling_size_MHz": 357, "highest_NQR_line_MHz": 105}}}, "structure": {"cell": {"a": 10.193, "b": 4.61, "c": 10.294, "beta": 101.47}, "sites": [["K", "2e", 0.157, 0.25, 0.1542], ["Tl", "2e", 0.6783, 0.25, 0.2138], ["Ag", "2e", 0.5711, 0.25, 0.5803], ["I", "2e", 0.0832, 0.25, 0.8152], ["I", "2e", 0.2852, 0.25, 0.4919], ["I", "2e", 0.5944, 0.25, 0.862]], "relaxed_in": "r²SCAN+rVV10", "starting_structure": "a calculated one from the Alexandria database"}, "ground_state": {"method": "r²SCAN+rVV10", "program": "dft", "energy_above_hull_meV_per_atom": 33, "magnetic_order": "none"}, "notes_on_the_results": {"notes": ["By Löwdin's projections, I1's p orbital along the axis of Vzz holds 1.92 electrons, and the two across it 1.81 each on average; I2's p orbital along the axis of Vzz holds 1.86 electrons, and the two across it 1.77 each on average; I3's p orbital along the axis of Vzz holds 1.75 electrons, and the two across it 1.86 each on average. These counts move charge from anions to cations, so they compare only between sites with like neighbours, and to about 0.03 electron. In our tests an imbalance of under 0.2 electron followed the gradient poorly.", "Where the asymmetry is near 1, Vzz's sign and axis say little."]}, "run_times": {"this_property": ["r²SCAN+rVV10 single point with electric field gradients (12 atoms, 80 k-points): 22 s on 16 vCPUs (Intel Xeon).", "r²SCAN+rVV10 single point (12 atoms, 80 k-points): 25 s on 16 vCPUs (Intel Xeon).", "Together these used 13 vCPU-minutes."]}}